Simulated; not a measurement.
{"formula": "RbBaVF6", "space_group": "P3m1", "property": "band gap", "method": {"name": "HSE06, without phonons or spin–orbit coupling", "program": "dft", "known_error": "In our tests on 44 magnetic insulators of 3d metals, HSE06 missed the measured gap, mostly an edge of absorption, by 0.7 eV on average, and was usually too wide."}, "notes": ["The least direct gap is taken within one spin.", "Excitations within a partly filled d shell can absorb light far below this gap.", "The remaining notes are on the crystal's structure and ground state.", "r²SCAN+U can choose the wrong magnetic order, or give one to a crystal that really has none."], "caution": "The crystal's structure or ground state is in some doubt; see the notes after the results.", "values": {"band_gap_eV": 3.67, "gap_type": "indirect, but nearly direct", "valence_top_at": "M", "conduction_bottom_at": "Γ", "least_direct_gap_eV": 3.7, "least_direct_gap_at": "M", "sizes_of_the_largest_moments_within_atomic_spheres_μB": {"V": 1.54}}, "structure": {"cell": {"a": 5.797, "c": 4.589}, "sites": [["Rb", "1a", 0, 0, 0], ["Ba", "1b", "1/3", "2/3", 0.4377], ["V", "1c", "2/3", "1/3", 0.7346], ["F", "3d", 0.4987, 0.5013, 0.9496], ["F", "3d", 0.8258, 0.1742, 0.4943]], "relaxed_in": "r²SCAN+U (U = 1 eV on V)", "starting_structure": "a calculated one from the Alexandria database"}, "ground_state": {"method": "r²SCAN+U", "program": "dft", "energy_above_hull_meV_per_atom": 0, "band_gap_eV": 1.88, "magnetic_order": "ferromagnetic", "kind_of_order_is_decided_in_this_method": false}, "notes_on_the_results": {"notes": ["Both edges belong to the majority spin.", "The remaining notes are on the crystal's structure and ground state.", "The magnetic order is undecided, since the lowest states are too close to rank with confidence."]}, "run_times": {"this_property": ["HSE06 single point with band energies (9 atoms, 60 k-points, bands at 3 k-points, spin-polarised): 33 s on 16 vCPUs (AMD EPYC)."]}}